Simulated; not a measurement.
{"series": "The Σ3 (7 7 -11)/(-5 -5 13)[1-10] asymmetric tilt boundary in fcc crystals", "what_changes": "the crystal", "about": "These values are gathered from the members' own records, and the series may have further members that aren't given here. A pair of members is compared in the methods that have both. The methods disagree on it if two put it in opposite orders, each by more than any stated margin, and it's otherwise too close to tell if one is within that margin. Signs are counted likewise. A percentage is null where the mean size is within the margin. Agreement between methods doesn't show that they're right.", "quantities": [{"quantity": "the boundary's energy, in J/m²", "methods_and_checks": ["DFT at 0 K in the DFT code, on the lowest form that a search with potentials found, but for any that was set aside. r²SCAN relaxed it, and PBEsol and RPBE are single points, scaled to their own bulk volumes. The parted faces keep the boundary's repeat, with no larger reconstruction, and may keep part of the boundary. This sort missed its lab check, of clean boundaries in metals. The median of three of our higher-energy boundaries stood for a polycrystal. The energies were measured hot, and ours are at 0 K. Works of separation are unchecked."], "members": [{"member": "Al", "r²SCAN": 0.534, "PBEsol": 0.445, "RPBE": 0.395}, {"member": "Cu", "note": "A lower candidate was set aside, since its grains had distorted to their middles or its relaxation hadn't ended.", "r²SCAN": 0.653, "PBEsol": 0.672, "RPBE": 0.529}, {"member": "Ir", "r²SCAN": 1.283, "PBEsol": 1.406, "RPBE": 1.178}, {"member": "Rh", "r²SCAN": 1.159, "PBEsol": 1.278, "RPBE": 1.041}], "agreement": {"margin": 0.02, "all methods": {"on_each_member's_sign": {"agree": 4, "disagree": 0}, "on_each_pair's_order": {"agree": 6, "disagree": 0}}, "PBEsol against r²SCAN": {"on_each_member's_sign": {"agree": 4, "disagree": 0}, "on_each_pair's_order": {"agree": 6, "disagree": 0}, "mean_difference": 0.043, "mean_absolute_difference_as_percent_of_the_mean_size": 9.6, "mean_absolute_difference_in_changes_between_members_as_percent_of_their_mean_size": 26.7}, "RPBE against r²SCAN": {"on_each_member's_sign": {"agree": 4, "disagree": 0}, "on_each_pair's_order": {"agree": 6, "disagree": 0}, "mean_difference": -0.122, "mean_absolute_difference_as_percent_of_the_mean_size": 13.4, "mean_absolute_difference_in_changes_between_members_as_percent_of_their_mean_size": 3.9}}}, {"quantity": "the work of separation, in J/m²", "methods_and_checks": ["DFT at 0 K in the DFT code, on the lowest form that a search with potentials found, but for any that was set aside. r²SCAN relaxed it, and PBEsol and RPBE are single points, scaled to their own bulk volumes. The parted faces keep the boundary's repeat, with no larger reconstruction, and may keep part of the boundary. This sort missed its lab check, of clean boundaries in metals. The median of three of our higher-energy boundaries stood for a polycrystal. The energies were measured hot, and ours are at 0 K. Works of separation are unchecked."], "members": [{"member": "Al", "r²SCAN": 1.61, "PBEsol": 1.77, "RPBE": 1.33}, {"member": "Cu", "note": "A lower candidate was set aside, since its grains had distorted to their middles or its relaxation hadn't ended.", "r²SCAN": 2.93, "PBEsol": 3.08, "RPBE": 2.05}, {"member": "Ir", "r²SCAN": 4.73, "PBEsol": 5.0, "RPBE": 3.84}, {"member": "Rh", "r²SCAN": 4.08, "PBEsol": 4.41, "RPBE": 3.22}], "agreement": {"margin": 0.04, "all methods": {"on_each_member's_sign": {"agree": 4, "disagree": 0}, "on_each_pair's_order": {"agree": 6, "disagree": 0}}, "PBEsol against r²SCAN": {"on_each_member's_sign": {"agree": 4, "disagree": 0}, "on_each_pair's_order": {"agree": 6, "disagree": 0}, "mean_difference": 0.227, "mean_absolute_difference_as_percent_of_the_mean_size": 6.8, "mean_absolute_difference_in_changes_between_members_as_percent_of_their_mean_size": 6.2}, "RPBE against r²SCAN": {"on_each_member's_sign": {"agree": 4, "disagree": 0}, "on_each_pair's_order": {"agree": 6, "disagree": 0}, "mean_difference": -0.728, "mean_absolute_difference_as_percent_of_the_mean_size": 21.8, "mean_absolute_difference_in_changes_between_members_as_percent_of_their_mean_size": 17.6}}}, {"quantity": "the excess volume, in Å³/Å²", "methods_and_checks": ["DFT at 0 K in the DFT code, on the lowest form that a search with potentials found, but for any that was set aside. r²SCAN relaxed it, and PBEsol and RPBE are single points, scaled to their own bulk volumes. The parted faces keep the boundary's repeat, with no larger reconstruction, and may keep part of the boundary. This sort missed its lab check, of clean boundaries in metals. The median of three of our higher-energy boundaries stood for a polycrystal. The energies were measured hot, and ours are at 0 K. Works of separation are unchecked."], "members": [{"member": "Al", "r²SCAN": 0.34}, {"member": "Cu", "note": "A lower candidate was set aside, since its grains had distorted to their middles or its relaxation hadn't ended.", "r²SCAN": 0.13}, {"member": "Ir", "r²SCAN": 0.3}, {"member": "Rh", "r²SCAN": 0.26}]}]}